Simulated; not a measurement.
{"formula": "Ra2B2O5", "space_group": "P-1", "property": "electric field gradients and quadrupole couplings", "method": {"name": "r²SCAN", "program": "dft", "known_error": "In our tests on 74 crystals, 83 quadrupole couplings of various elements lay typically 10% from the measured ones, and within 25% four times in five, though small ones can be far off."}, "notes": ["The gradients are for atoms at rest. Vzz is the tensor's principal value of largest size. A coupling is the size of eQVzz/h, for the isotope's tabulated quadrupole moment Q (Stone, IAEA, INDC(NDS)-0833, 2021). A site's number counts its element's sites in the structure's order.", "We haven't compared a gradient at Ra1 and Ra2 with measurement, so the known error doesn't cover it.", "The values leave out spin–orbit coupling.", "The remaining notes are on the crystal's structure and ground state.", "Nearly all the compounds of Ra from which the hull is built are copies of like elements' compounds, so a missing competing phase is likelier than usual.", "The gap in r²SCAN is typically 20 to 30% too narrow, by our tests."], "caution": "Some of these results are doubtful; see the notes after them.", "values": {"sites": {"Ra1": {"Vzz_1e21_V_per_m2": 26.4, "asymmetry": 0.95}, "Ra2": {"Vzz_1e21_V_per_m2": 27.9, "asymmetry": 0.49}, "B1": {"Vzz_1e21_V_per_m2": 2.54, "asymmetry": 0.59, "Vzz_axis": "at 89° to its shortest bond (to O)", "isotope": "11B", "quadrupole_coupling_size_MHz": 2.5, "highest_NQR_line_MHz": 1.32}, "B2": {"Vzz_1e21_V_per_m2": 2.53, "asymmetry": 0.58, "Vzz_axis": "at 88° to its shortest bond (to O)", "isotope": "11B", "quadrupole_coupling_size_MHz": 2.48, "highest_NQR_line_MHz": 1.31}, "O1": {"Vzz_1e21_V_per_m2": -6.45, "asymmetry": 0.41, "isotope": "17O", "quadrupole_coupling_size_MHz": 3.99, "highest_NQR_line_MHz": 1.16}, "O2": {"Vzz_1e21_V_per_m2": -6.31, "asymmetry": 0.39, "isotope": "17O", "quadrupole_coupling_size_MHz": 3.91, "highest_NQR_line_MHz": 1.14}, "O3": {"Vzz_1e21_V_per_m2": -5.88, "asymmetry": 0.5, "isotope": "17O", "quadrupole_coupling_size_MHz": 3.64, "highest_NQR_line_MHz": 1.04}, "O4": {"Vzz_1e21_V_per_m2": -6.1, "asymmetry": 0.42, "isotope": "17O", "quadrupole_coupling_size_MHz": 3.77, "highest_NQR_line_MHz": 1.1}, "O5": {"Vzz_1e21_V_per_m2": 8.51, "asymmetry": 0.61, "isotope": "17O", "quadrupole_coupling_size_MHz": 5.27, "highest_NQR_line_MHz": 1.49}}}, "structure": {"cell": {"a": 4.553, "b": 6.473, "c": 10.43, "alpha": 78.38, "beta": 88.46, "gamma": 86.89}, "sites": [["Ra", "2i", 0.22, 0.1871, 0.0707], ["Ra", "2i", 0.259, 0.7193, 0.5838], ["B", "2i", 0.3083, 0.6197, 0.2094], ["B", "2i", 0.332, 0.1421, 0.6899], ["O", "2i", 0.2015, 0.4258, 0.2546], ["O", "2i", 0.223, 0.1541, 0.5679], ["O", "2i", 0.2827, 0.7317, 0.0855], ["O", "2i", 0.2838, 0.9843, 0.7936], ["O", "2i", 0.472, 0.6936, 0.3055]], "relaxed_in": "r²SCAN", "starting_structure": "a guess, made by putting other elements into another crystal's structure, with its cell estimated from like compounds, by learned potentials and a fit to DFT's volumes"}, "ground_state": {"method": "r²SCAN", "program": "dft", "energy_above_hull_meV_per_atom": 0, "magnetic_order": "none"}, "notes_on_the_results": {"notes": ["By Löwdin's projections, B1's p orbital along the axis of Vzz holds 0.55 electrons, and the two across it 0.64 each on average; B2's p orbital along the axis of Vzz holds 0.56 electrons, and the two across it 0.64 each on average. These counts move charge from anions to cations, so they compare only between sites with like neighbours, and to about 0.03 electron. In our tests an imbalance of under 0.2 electron followed the gradient poorly.", "Where the asymmetry is near 1, Vzz's sign and axis say little."]}, "run_times": {"this_property": ["r²SCAN single point with electric field gradients (18 atoms, 120 k-points): 11 s on 16 vCPUs (Intel Xeon).", "r²SCAN single point (18 atoms, 120 k-points): 18 s on 16 vCPUs (Intel Xeon).", "Together these used 7.7 vCPU-minutes."]}}